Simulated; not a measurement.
{"property": "migration barrier of a dopant or an impurity", "host": "Ti", "host_structure": "hcp", "guest": "Ge", "defect": "Ge on a site of Ti, paired with a vacancy of Ti", "definition": "The highest point of the lowest path that was found on which the guest can travel without end in at least one direction, counted from the defect's lowest form (a form is a relaxed local minimum). As for diffusion in equilibrium, the path needn't pass through that form, though a guest that starts there has to get out of it first. Only paths on which the vacancy stays within 4.2 Å of the guest's site count, so the path has any way that the vacancy needs round the guest as well as their exchange. It leaves out the energy to form the vacancy.", "method": "Plane-wave PAW DFT in our DFT code, on the host's r²SCAN lattice, with the supercell fixed and all atoms free. Forms were relaxed from many starts and joined by climbing-image elastic bands, in r²SCAN at 420 eV, in 96 sites with 2×2×2 k-points. In all it took 8 relaxations and 12 bands in r²SCAN. r²SCAN's barrier is from single points on the deciding structures, at 520 eV with 4×4×3 k-points. It has no spin polarisation. There is no zero-point, thermal, spin–orbit or added dispersion term.", "known_errors": "r²SCAN missed 10 measured activation energies of solutes in Cu and Al by 0.23 eV on average (at worst 0.56 too low). No other host was checked. The search can miss a lower form or path. A second one, with other random starts and twice the effort, moved 3 of 97 barriers by over 0.1 eV. VASP, on the same structures, came within 0.02 eV of 18 r²SCAN barriers of closed-shell defects in hosts with a gap, on average, and 0.11 at worst.", "migration_barrier_eV": {"r2SCAN": 0.93}, "r2SCAN_barrier_is_for_travel": "within the (0 0 1) plane", "highest_hop_in_which_the_guest_moves": {"top_over_the_lowest_form_eV": {"r2SCAN": 0.93}, "top_over_its_own_lower_end_in_r2SCAN_as_relaxed_eV": 0.92}, "diffusion_by_thermal_vacancies": {"about": "The activation energy is the formation energy, less the binding (positive if they attract), plus the migration barrier, all in r²SCAN.", "r2SCAN_vacancy_formation_eV": 2.34, "r2SCAN_binding_of_the_lowest_pair_eV": 0.15, "r2SCAN_activation_energy_eV": 3.12}, "directions": {"about": "These are r²SCAN's as relaxed, and those by extent count from form A. Directions and planes are in the conventional cell, and stand for their equivalents, which together may span more dimensions than one path does. All but the lowest had a lighter search, and so are upper bounds.", "r2SCAN_barriers_by_extent_of_travel_eV": {"within the (0 0 1) plane": 0.95, "in all three dimensions": 1.32}}, "path": {"about": "Structures and energies here are r²SCAN's as relaxed, before the final single points, and energies count from form A. A letter stands for all of a form's copies by symmetry, and a hop may be taken either way. Up to five of the lowest forms are listed, with those on the path. Other atoms than those named may lie well off their sites.", "forms": {"A": {"r2SCAN_energy_eV": 0.0, "is": "Ge on a site of Ti, with a site of Ti empty 2.9 Å from its own. Nearest to the guest are 11 Ti at 2.78 to 2.93 Å."}, "B": {"r2SCAN_energy_eV": 0.03, "is": "Ge on a site of Ti, with a site of Ti empty 2.9 Å from its own. Nearest to the guest are 11 Ti at 2.78 to 2.98 Å."}, "C": {"r2SCAN_energy_eV": 0.09, "is": "Ge on a site of Ti, with a site of Ti empty 4.1 Å from its own. Nearest to the guest are 12 Ti at 2.79 to 2.92 Å."}}, "hops": [{"hop": 1, "between": ["A", "B"], "largest_moves": "Ti by 2.6 Å", "r2SCAN_energies_along_it_eV": [0.0, 0.09, 0.39, 0.57, 0.54, 0.29, 0.11, 0.03]}, {"hop": 2, "between": ["B", "B"], "largest_moves": "Ge by 3.0 Å", "r2SCAN_energies_along_it_eV": [0.03, 0.17, 0.53, 0.84, 0.95, 0.84, 0.53, 0.17, 0.03], "is_the_highest": true}, {"hop": 3, "between": ["A", "A"], "largest_moves": "Ti by 2.6 Å", "r2SCAN_energies_along_it_eV": [0.0, 0.1, 0.3, 0.35, 0.33, 0.22, 0.08, 0.01]}], "a_sequence_of_hops_that_repeats": [1, 2, 1, 3], "at_the_highest_saddle": "Nearest to the guest are 4 Ti at 2.58 to 2.73 Å and 4 Ti at 2.99 Å."}, "r2SCAN_as_relaxed_by_sites_in_the_supercell_eV": {"96": 0.95}, "structures": {"about": "The cells are the host's r²SCAN ones. The atoms are those within 4.5 Å of the guest, in Å from it, as r²SCAN relaxed them. The saddle needn't lie beside the lowest form.", "space_group": "P6_3/mmc (194)", "conventional_cell_ang": [[2.935, 0.0, 0.0], [-1.468, 2.542, 0.0], [0.0, 0.0, 4.639]], "supercell_ang": [[11.742, 0.0, 0.0], [-5.871, 10.168, 0.0], [0.0, 0.0, 13.918]], "lowest_form": ["Ge 0.00 0.00 0.00", "Ti -1.29 -0.91 2.29", "Ti 0.14 1.58 2.29", "Ti 1.45 -0.84 -2.22", "Ti -1.42 -0.82 -2.29", "Ti 0.01 1.64 -2.29", "Ti 1.38 -2.47 0.12", "Ti 2.83 0.04 0.12", "Ti -1.46 2.48 0.03", "Ti -2.88 0.02 0.03", "Ti -1.44 -2.55 -0.02", "Ti 1.48 2.52 -0.02", "Ti -2.93 1.70 2.36", "Ti -2.97 1.71 -2.32", "Ti 2.99 1.69 -2.33", "Ti 0.03 -3.43 -2.33", "Ti 2.99 1.78 2.36", "Ti -0.05 -3.48 2.36"], "highest_saddle": ["Ge 0.00 0.00 0.00", "Ti -2.24 -1.29 0.00", "Ti 1.09 0.62 2.40", "Ti 1.09 0.62 -2.40", "Ti 2.36 1.36 0.00", "Ti -1.93 0.56 -2.20", "Ti -1.93 0.56 2.21", "Ti -0.48 -1.96 -2.21", "Ti -0.48 -1.96 2.21", "Ti -0.44 -3.71 0.00", "Ti -3.44 1.48 0.00", "Ti -0.50 3.06 -2.27", "Ti -0.50 3.06 2.27", "Ti 2.41 -1.97 -2.27", "Ti 2.41 -1.97 2.27", "Ti 3.86 -1.09 0.00", "Ti 0.99 3.89 0.00", "Ti -2.01 3.92 0.00", "Ti 2.39 -3.70 0.00"]}, "warnings_in_any_run_including_those_set_aside": {"cutoff_below_recommended": "The cutoff of 420 eV is below the recommended 500 eV."}, "run_times": ["a stretch of the search, which is many r²SCAN relaxations and elastic bands, in our DFT code, 2 runs (95 atoms): 4,652 to 6,739 s each on 16 vCPUs (AMD EPYC).", "r²SCAN single point, at the higher cutoff and on the finer mesh, in our DFT code, 4 runs (95 atoms): 249 to 271 s each on 16 vCPUs (AMD EPYC).", "r²SCAN relaxation and single point of a cell without the pair, in our DFT code, 3 runs (95 to 96 atoms): 350 to 453 s each on 16 vCPUs (AMD EPYC)."]}